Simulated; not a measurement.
{"formula": "Tl2InGaSe4", "space_group": "I-4", "property": "band gap", "method": {"name": "HSE06, without phonons or spin–orbit coupling, but for the values that name the coupling", "program": "dft", "known_error": "In our tests on 56 compounds of Tl, Pb or Bi, HSE06 without spin–orbit coupling missed the measured gap by 0.5 eV on average, and was usually too wide."}, "notes": ["HSE06's band edges were sought on its k-mesh, at points where the ground state's bands lie at or near their edges, and where its own levels pointed to a narrower gap. So a place that symmetry doesn't fix is usually taken from those bands, and is only rough.", "The change that spin–orbit coupling makes to the gap is from HSE06 made self-consistent with it.", "In our tests on 16 gaps under 4 eV, HSE06 with the coupling was 0.2 eV narrower than measured on average, and it can be 1 eV narrower in an ionic crystal.", "Coordinates of k are in the reciprocal axes of the conventional cell."], "structure": {"cell": {"a": 7.45, "c": 8.372}, "sites": [["Tl", "2a", 0, 0, 0], ["Tl", "2c", 0, 0.5, 0.25], ["In", "2b", 0, 0, 0.5], ["Ga", "2d", 0, 0.5, 0.75], ["Se", "8g", 0.1737, 0.2659, 0.6257]], "relaxed_in": "r²SCAN+rVV10", "starting_structure": "a calculated one from the Alexandria database"}, "values": {"band_gap_eV": 2.32, "gap_type": "indirect", "valence_top_at": "near k = (0, 0, 0.67)", "conduction_bottom_at": "near k = (0.47, 0.03, 0)", "least_direct_gap_eV": 2.58, "least_direct_gap_at": "near k = (0.5, 0, 0)", "band_gap_with_spin_orbit_eV": 2.04, "least_direct_gap_with_spin_orbit_eV": 2.24}, "ground_state": {"method": "r²SCAN+rVV10", "program": "dft", "energy_above_hull_meV_per_atom": 64, "band_gap_eV": 1.97, "band_gap_with_spin_orbit_eV": 1.71, "magnetic_order": "none"}, "run_times": {"this_property": ["HSE06 single point with band energies, 2 runs (8 atoms): 12 s (45 k-points, bands at 9 k-points) and 15 s (16 k-points, bands at 3 k-points) on 16 vCPUs.", "HSE06+SOC single point with band energies (8 atoms, 16 k-points, bands at 3 k-points): 2.7 min on 16 vCPUs (Intel Xeon).", "Together these used 51 vCPU-minutes."]}}